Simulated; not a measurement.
{"formula": "Rb2NpF8", "space_group": "I4/mmm", "property": "band gap", "method": {"name": "HSE06, without phonons or spin–orbit coupling", "program": "dft", "known_error": "We have no test on such magnets, and in our tests on four magnetic dioxides of actinides HSE06 missed the measured gap by 0.3 eV on average."}, "notes": ["The least direct gap is taken within one spin.", "Spin–orbit coupling, which is left out, splits a partly filled f shell, and may change this gap markedly.", "Coordinates of k are in the reciprocal axes of the conventional cell.", "The remaining notes are on the crystal's structure and ground state.", "A partly filled 5f shell has several states in r²SCAN, and a calculation can end in one that is up to 0.1 eV per atom above the lowest, with another gap and another ranking of the magnetic orders.", "The ground state's moments on neptunium are the spins alone, without the orbital moments that spin–orbit coupling brings. The real moments on neptunium, and their order, may be quite different, or they may vanish.", "r²SCAN puts the filled 5f levels of neptunium too high and the empty ones too low, so the real gap may be much wider than r²SCAN's, as it was by 1.5 to 2 eV in our tests of three dioxides.", "r²SCAN can choose the wrong magnetic order, or give one to a crystal that really has none."], "caution": "The crystal's structure or ground state is in some doubt; see the notes after the results.", "values": {"band_gap_eV": 3.26, "gap_type": "indirect, but nearly direct", "valence_top_at": "zone-boundary point k = (0, 0, 1)", "conduction_bottom_at": "zone-boundary point k = (0.5, 0.5, 0)", "least_direct_gap_eV": 3.27, "least_direct_gap_at": "zone-boundary point k = (0, 0, 1)", "band_gap_with_spin_orbit_eV": null}, "structure": {"cell": {"a": 6.645, "c": 10.937}, "sites": [["Rb", "4d", 0, 0.5, 0.25], ["Np", "2a", 0, 0, 0], ["F", "16m", 0.1839, 0.1839, 0.1116]], "relaxed_in": "r²SCAN", "starting_structure": "a calculated one, made by putting other elements into a structure from the Materials Project or the Crystallography Open Database and relaxing it with the learned potential PET-OMat"}, "ground_state": {"method": "r²SCAN", "program": "dft", "energy_above_hull_meV_per_atom": 0, "band_gap_eV": 0.89, "band_gap_with_spin_orbit_eV": 0.69, "magnetic_order": "ferromagnetic", "kind_of_order_is_decided_in_this_method": false}, "notes_on_the_results": {"notes": ["Both edges belong to the majority spin.", "HSE06 with spin–orbit coupling isn't set up here for magnets. The change that the coupling makes in r²SCAN would leave a gap of 3.05 eV, but what it does to this partly filled shell there needn't hold in HSE06.", "The remaining notes are on the crystal's structure and ground state.", "The magnetic order is undecided, since the lowest states are too close to rank with confidence."]}, "run_times": {"this_property": ["HSE06 single point with band energies, 2 runs (11 atoms, 32 k-points, bands at 2 k-points, spin-polarised): 53 to 61 s each on 16 vCPUs (Intel Xeon).", "PBEsol+U single point, 2 runs (11 atoms, 16 k-points, spin-polarised): 8 s each on 4 vCPUs (Intel Xeon).", "PBEsol+U search for the lowest filling of the orbitals (11 atoms, 16 k-points, spin-polarised, light settings): 52 s on 4 vCPUs (Intel Xeon).", "Together these used 35 vCPU-minutes."]}}